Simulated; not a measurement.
{"formula": "FeRhAs4", "space_group": "P2/m", "property": "magnetic moments under pressure", "method": {"name": "r²SCAN, from cells of slightly less and more volume with the shape and atoms relaxed, at 0 K", "program": "dft", "known_error": "In our tests of r²SCAN on three strongly magnetic metals, the net moment's fall with pressure was within 12% of the measured one in two of them, but three times too small in YFe₂, and in 29 crystals whose d ln m/d ln V was 1 or more, another meta-GGA found no magnetic order in half, and typically differed by a factor of two in the rest."}, "notes": ["The remaining notes are on the crystal's structure and ground state.", "r²SCAN puts the magnetic metals Cr, Fe and Co too low in energy beside many of their compounds, so one that has been made can seem unstable, most of all where that element is among its competing phases.", "r²SCAN can give a metal moments that are too large, or that the real one lacks, and can choose the wrong order."], "caution": "The crystal's structure or ground state is in some doubt; see the notes after the results.", "structure": {"cell": {"a": 5.274, "b": 3.066, "c": 6.057, "beta": 89.9}, "sites": [["Fe", "1a", 0, 0, 0], ["Rh", "1h", 0.5, 0.5, 0.5], ["As", "2m", 0.1677, 0, 0.6419], ["As", "2n", 0.3133, 0.5, 0.1257]], "relaxed_in": "r²SCAN", "starting_structure": "a calculated one, made by putting other elements into a structure from the Materials Project or the Crystallography Open Database and relaxing it with the learned potential PET-OMat"}, "values": {"log_moment_slope_with_log_volume": 3.13, "hydrostatic_bulk_modulus_GPa": 128}, "ground_state": {"method": "r²SCAN", "program": "dft", "energy_above_hull_meV_per_atom": 31, "magnetic_order": "antiferromagnetic"}, "notes_on_the_results": {"notes": ["With 2% less and more volume (steps of 0.02 in ln V), and the shape and atoms relaxed, in the same magnetic order, the pressure changes by +2.69 and −2.42 GPa, which is a bulk modulus of 128 GPa. Each 1% of volume changes a by 0.12%, b by 0.62% and c by 0.26%, and the angles too.", "The integral of the spin density's size, which is 0.22 μB per atom, changes by −5.93% when squeezed and by +6.60% when stretched, so d ln m/d ln V is 3.13.", "The remaining notes are on the crystal's structure and ground state.", "In its magnetic order, a distortion shifts atoms by up to 0.04 Å, which is averaged out in the structure that is given."]}, "run_times": {"this_property": ["r²SCAN relaxation in a fixed cell, 7 runs (24 atoms, 216 k-points, spin-polarised): from 1.8 min (1 step) to 7.8 min (4 steps) on 16 vCPUs, summing to 25 min."]}}